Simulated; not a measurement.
{"formula": "Hf3Al", "space_group": "Pm-3m", "property": "plasma frequency and Fermi velocity", "method": {"name": "r²SCAN", "program": "The DFT code and BoltzTraP2 26.3.1", "known_error": "In our tests on 28 metals, its plasma frequencies missed the measured ones by 13% in the median and were mostly too high, most of all in the magnets Fe and FeSn, at 1.7 and 2.6 times the measured."}, "notes": ["BoltzTraP2 interpolated the bands from 240 irreducible k-points. The sums over the Fermi surface are at 300 K, without spin–orbit coupling. The plasma frequency is Drude's, unscreened. All electrons are taken to have one mean free path λ, which isn't calculated. Correlations that make electrons heavier are left out."], "caution": "The crystal's structure or ground state is in some doubt; see the notes after the results.", "structure": {"cell": {"a": 4.32}, "sites": [["Hf", "3c", 0, 0.5, 0.5], ["Al", "1a", 0, 0, 0]], "relaxed_in": "r²SCAN", "starting_structure": "a calculated one from the Open Quantum Materials Database"}, "values": {"plasma_frequency_eV": 3.72, "rms_fermi_velocity_1e5_m_per_s": 3.68, "resistivity_times_mean_free_path_1e-16_ohm_m2": 13.8}, "ground_state": {"method": "r²SCAN", "program": "dft", "energy_above_hull_meV_per_atom": 16, "magnetic_order": "none"}, "notes_on_the_results": {"notes": ["On their own k-mesh, these sums have 0.79 states per eV and atom at the Fermi level.", "The remaining notes are on the crystal's structure and ground state.", "Learned potentials relaxed some other structures of this formula and put them higher, and DFT didn't calculate them, so one may still be lower."]}, "run_times": {"this_property": ["r²SCAN single point with band energies, 5 runs (4 atoms, 9×9×9 k-mesh): from 7 s (bands at 56 k-points) to 13 s (bands at 320 k-points) on 4 vCPUs (AMD EPYC), summing to 49 s.", "BoltzTraP2, band interpolation and Boltzmann transport, 3 runs (4 atoms, 4 bands): from 3 s (56 irreducible k-points) to 5 s (240 irreducible k-points) on 4 vCPUs (AMD EPYC), summing to 11 s.", "Together these used 4.0 vCPU-minutes."]}}